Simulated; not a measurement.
{"formula": "Li2RaP2", "space_group": "I4/mmm", "property": "refractive index and optical absorption", "method": {"name": "r²SCAN by independent particles, moved to HSE06's gap, without excitons, local fields, phonons or spin–orbit coupling", "program": "dft", "known_error": "In our tests on 54 crystals with direct gaps over 1.2 eV, it missed the refractive index measured below the gap by 3% on average, while Abbe numbers were about a quarter too high, and absorption near the edge was often only half the measured."}, "notes": ["Local fields, which are strong in a molecule or a molecular ion, would lower the index most along its bonds, and can halve the birefringence.", "Coordinates of k are in the reciprocal axes of the conventional cell.", "The remaining notes are on the crystal's structure and ground state.", "Nearly all the compounds of Ra from which the hull is built are copies of like elements' compounds, so a missing competing phase is likelier than usual."], "values": {"refractive_index_at_long_wavelengths": 2.83, "electronic_permittivity": 7.99, "refractive_index_at_589_nm": 3.35, "refractive_index_at_589_nm_by_polarisation": {"across c": 3.04, "along c": 3.91}, "birefringence_at_long_wavelengths": 0.301, "birefringence_at_589_nm": 0.867, "abbe_number": null, "onset_of_direct_absorption_at_1_per_μm_eV": 1.64, "onset_above_band_gap_eV": 0.71, "onset_of_direct_absorption_at_10_per_μm_eV": 2.15, "direct_absorption_at_589_nm_per_μm": 7.7, "efficiency_of_an_ideal_solar_cell_0.5_μm_thick_by_direct_absorption_percent": 16.8}, "structure": {"cell": {"a": 4.564, "c": 10.05}, "sites": [["Li", "4d", 0, 0.5, 0.25], ["Ra", "2a", 0, 0, 0], ["P", "4e", 0, 0, 0.3853]], "relaxed_in": "r²SCAN", "starting_structure": "a guess, made by putting other elements into another crystal's structure, with its cell estimated from like compounds, by learned potentials and a fit to DFT's volumes"}, "ground_state": {"method": "r²SCAN", "program": "dft", "energy_above_hull_meV_per_atom": 0, "magnetic_order": "none"}, "notes_on_the_results": {"notes": ["Every transition is moved up by 0.29 eV, which makes the least direct gap 0.97 eV, as in HSE06. The band gap in HSE06 is 0.93 eV, and without phonons nothing is absorbed between the two.", "The transition across r²SCAN's least direct gap, at the zone-boundary point k = (0, 0, 1), is forbidden or nearly so: its Kane energy 2|p|²/m is under 0.01 eV. The first transition at that point whose mean Kane energy is 1 eV or more lies 2.47 eV higher.", "Direct absorption that is under 1 per μm, but can still matter in a thick piece, begins at the least direct gap of 0.97 eV.", "Some polarisation reaches 1 per μm at 1.52 eV, and at 1.69 eV all of them do, a spread of 0.17 eV. By axis, it is first reached at 1.52 eV across c and 1.69 eV along c.", "Up to 8 eV, the mean ε₂, smoothed by 0.1 eV, has peaks of 4.1 at 2.3 eV and 15 at 4.9 eV.", "Light of 589 nm lies above the direct gap, so the index there is the real part of a complex one, which we haven't tested and which can change fast with the wavelength. The mean index doesn't rise from 656 nm to 486, where it is 3.29 and 2.99, so it has no Abbe number.", "Sunlight (AM1.5G) offers 51.8 mA/cm² above the band gap of 0.93 eV, of which a film 500 nm thick on a mirror, with no reflection at its front, absorbs 29.1. With only the radiative loss of a perfect absorber with that gap, a film's efficiency would be 16.8%.", "The onsets share the error of HSE06's gap. In our tests on 27 semiconductors to which it gave under 1 eV, HSE06 missed the measured gap by 0.2 eV on average.", "The remaining notes are on the crystal's structure and ground state.", "At its size, the gap in r²SCAN is typically 20 to 40% too narrow, by our tests, and can be under half the real one."]}, "run_times": {"this_property": ["HSE06 single point with band energies (5 atoms, 147 k-points, bands at 4 k-points): 13 s on 16 vCPUs (Intel Xeon).", "r²SCAN single point with independent-particle optics, 2 runs (5 atoms, 400 k-points): 11 s (1 k-point for the optics, 13 empty bands) and 76 s (26 empty bands, k·p interpolation between the k-points) on 4 vCPUs (Intel Xeon).", "Together these used 9.3 vCPU-minutes."]}}